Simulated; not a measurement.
{"property": "capture of carriers at a defect's level", "host": "Hf₀.₅Zr₀.₅O₂ in hafnia's polar orthorhombic form, with Hf and Zr in alternate (001) planes", "formula": "HfZrO4", "space_group": "Pc", "defect": "F on a site of O next to Sc on a site of Hf", "symbol": "F_O–Sc_Hf", "level": "(0/-1)", "lies_on": "site 2 of O's 4 kinds (2 Hf and 1 Zr at a mean 2.11 Å in the crystal)", "series": ["Capture at the levels of F_O–Sc_Hf in Hf₀.₅Zr₀.₅O₂ in hafnia's polar orthorhombic form, with Hf and Zr in alternate (001) planes", "Capture at the (0/-1) level of F_O in Hf₀.₅Zr₀.₅O₂ in hafnia's polar orthorhombic form, with Hf and Zr in alternate (001) planes, alone and with a neighbouring defect", "Capture at the (0/-1) level of Sc_Hf in Hf₀.₅Zr₀.₅O₂ in hafnia's polar orthorhombic form, with Hf and Zr in alternate (001) planes, alone and with a neighbouring defect"], "method": "Every value is calculated by DFT, and not measured, in our plane-wave PAW DFT code. Each is under its method's name: the screened hybrid HSE06; DD-r²SCAN, which is r²SCAN with a share of 1/ε∞ = 0.205 of unscreened exact exchange; the middle-range hybrid HISS; or plain r²SCAN, whose gap is too narrow. The cell has 144 sites, on r²SCAN's lattice, with one mean-value k-point and smooth cutoffs centred on 510 eV (HSE06 and HISS) and 570 eV (DD-r²SCAN and r²SCAN). Each charge's start came from a search of many sites, shapes and spins in r²SCAN and HSE06, on an earlier build. HSE06 relaxed those starts. To find two states that a downhill path joins, one charge's structure is then given the other charge and relaxed. Each method relaxed both states at those spins, and followed each along the line through the minima, with closed shells kept unpolarised. Lower electronic states were searched for at both minima's structures, and not at the other points. The points take a looser SCF tolerance than the default, which moved a test's energy by under 0.2 meV. Where the carrier leaves its orbital on the defect, the difference of the two curves is extended as a straight line. Levels have Kumagai and Oba's correction (Phys. Rev. B 89, 195205), and count from that method's own band edges. The ions beyond the cell are added, as a second vibration that a point charge displaces, to the relaxation energies, Huang–Rhys factors, light, barriers and cross-sections. Cross-sections follow Alkauskas, Yan and Van de Walle (Phys. Rev. B 90, 075202), on each method's anharmonic curves. All take HSE06's electron–phonon coupling with the bands within 26 meV of the edge, uncorrected for the cell's charge, and a point charge's Sommerfeld factor at HSE06's harmonic mean mass. That analysis is by our own code. There is no spin–orbit coupling, dispersion term, vibrational entropy or narrowing of the gap by vibrations.", "lab_check": {"result": "This kind missed most of the marks that were set before it was compared with measurements. Only its levels passed. The figures are HSE06's, mostly for Si, Ge and GaN, and no gate oxide or silicon nitride was checked.", "levels": "Passed in HSE06 and DD-r²SCAN, and missed in the other two. 55 of 57 were found, and missed by 0.13 eV on average (10% of the gap), and by up to 0.67. DD-r²SCAN's missed by 0.13, HISS's by 0.18 and r²SCAN's by 0.28. Differences within a host missed by 0.14 eV, which is 90% of their mean size, though those over 0.2 eV had the right sign in 93% of pairs. The only three in oxides (Ga₂O₃ and ZnO) were all about 0.4 eV too shallow (34 to 71% of their depth). HSE06's gaps of GaN and AlN are 8% too narrow, and the other hybrids' 5 to 16% too wide. Oxides' gaps may be further off.", "relaxation_energies": "Missed. 20 were too large by 0.17 eV on average (53% of the measured mean), as an offset and not a factor, and the other hybrids' were larger still. In GaN about 0.07 eV of that comes from how the measured ones are defined. Changes within a host were good to 28%, and those over 0.1 eV had the right sign in 96% of pairs. Ten phonon energies were 37% too low, largely as they leave out the ions beyond the cell.", "light": "Missed. All 16 energies were too low, by 0.45 eV on average (17%; DD-r²SCAN's missed by 12% and HISS's by 11%) and by up to 1.3 in ZnO, though changes over 0.2 eV within a host all had the right sign. Ten widths in GaN were within 11% on average, but their order was unreliable.", "cross_sections": "Missed badly. 30 of 44 got a value. The 16 that release under three times their relaxation energy were off by a median factor of 10, and by up to 10⁵. The other 14 were off by a median factor of about 6,000, and by up to 10¹⁰ or more, nearly all too low, as were all 7 at attractive centres.", "barriers": "Missed. The cross-sections' own had a value for only 11, which missed by 0.02 eV on average, or as much as their size. Of the 16 classical barriers on the curves, 8 were under 0.1 eV, and the rest were 0.12 to 2.3 eV. So a high barrier or a small cross-section here doesn't show that the real capture is slow."}, "known_error": "A random sample, of 69 levels of 25 defects, was repeated in HSE06 in a cell about twice as large, at one k-point. In gaps over 2 eV the levels moved by 0.3% of the gap on average, the relaxation energies by 1.5% of their mean and the barriers by 5% of theirs. In narrower gaps those were 1.3%, 7% and 27%, the last mostly in a few cases. Cross-sections typically moved under twofold, but at worst by over 10⁵ (in Ge). By the later, fuller set of those repeats, about one in nine distances between the minima, and one in seven Huang–Rhys factors, moved by 10% or more. Searching 26 crossings in all coordinates changed their barriers by about 20% of their mean, and lowered 5 by over 0.1 eV. In a small cell, VASP's HSE06 repeated 172 sums of the two relaxation energies to 0.3% of their mean in the wider gaps, and to 0.5% in the narrower. In one more it ended in another electronic state, and was 55% higher. A barrier that rests on an extended curve is rough. Searching 61 defects again, with three times the random moves, found a lower state at 7 of their 183 stable charges (4%).", "definitions": "Q is the mass-weighted distance along the straight line from the higher charge's minimum (x = 0) to the lower's (x = 1). A charge's relaxation energy is its energy at the other's structure above its own minimum. Its phonon energy is from the cell's curvature along Q about that minimum, and its Huang–Rhys factor counts the phonons in its relaxation. A barrier on the curves is the least classical energy at which the two states meet, with the carrier at its band's edge. Tunnelling or a crossing off the line can make a real activation energy far lower, and a repulsive centre's field adds to it. Marcus's is (released − λ)²/4λ, for the mean relaxation energy λ, where the two are within twofold. A capture is inverted if it releases more than the final charge's relaxation energy. Light's energies are vertical ones, between the level and that band's edge. They're given where they lie in the gap and both charges keep the carrier on the defect, and don't show that it glows. A width is at half height, for a Gaussian. It takes one vibration along the line for all those in the cell, and so is narrower than they would give wherever soft and stiff ones both take part. A cross-section is for direct capture by many phonons alone, into one final structure, and is the coefficient over √(3kT/m), with the density-of-states mass. It leaves out capture through excited or hydrogen-like states, other vibrations, Auger capture and light, so a real one can be far larger. The carrier is taken to be in its band, though many oxides trap holes by themselves. A host's atom between the sites, with an empty site beside it, has sometimes just swung aside by about 1 Å, with its bonds whole. A small v is a vacancy.", "notes_with_values_in_HSE06_unless_they_name_another_method": ["In this host HSE06 traps a hole with no defect, about 0.35 eV from its band's edge. So a defect binds one only by as much as its level is deeper than that.", "Some of these results are doubtful; see the notes after them."], "band_gap_eV": {"HSE06": 5.62, "DD-r²SCAN": 6.33, "HISS": 6.49, "r²SCAN": 4.47}, "level_above_valence_band_eV": {"HSE06": 5.46, "DD-r²SCAN": 5.86, "HISS": 6.15}, "distance_between_the_minima_u½Å": {"HSE06": 1.97, "DD-r²SCAN": 1.89, "HISS": 1.66}, "longest_move_of_an_atom_Å": {"HSE06": 0.19, "DD-r²SCAN": 0.18, "HISS": 0.16}, "part_of_each_relaxation_energy_from_ions_beyond_the_cell_eV": 0.29, "states": [{"charge": 0, "net_spin_μB": 0, "structure_in_HSE06": "One F lies on a 3-fold site of O, with 1 Sc at 2.15 Å, 1 Hf at 2.27 Å, 1 Zr at 2.28 Å and 7 O at 2.49 to 2.83 Å. One Sc lies on a 7-fold site of Hf, with 6 O at 2.11 to 2.33 Å and 1 F at 2.15 Å. Those two atoms are 2.15 Å apart.", "relaxation_energy_eV": {"HSE06": 0.99, "DD-r²SCAN": 1.03, "HISS": 1.05}, "phonon_energy_meV": {"HSE06": 39, "DD-r²SCAN": 42, "HISS": 49}, "Huang_Rhys_factor": {"HSE06": 21.0, "DD-r²SCAN": 21.0, "HISS": 19.0}}, {"charge": -1, "net_spin_μB": 1, "structure_in_HSE06": "One F lies on a 3-fold site of O, with 1 Sc at 2.13 Å, 1 Hf at 2.24 Å, 1 Zr at 2.34 Å and 6 O at 2.52 to 2.83 Å. One Sc lies on a 7-fold site of Hf, with 6 O at 2.11 to 2.34 Å and 1 F at 2.13 Å. Those two atoms are 2.13 Å apart.", "relaxation_is_a_rough_one_from_an_extended_curve_in": "HSE06, DD-r²SCAN and HISS", "relaxation_energy_eV": {"HSE06": 0.74, "DD-r²SCAN": 0.84, "HISS": 0.83}, "phonon_energy_meV": {"HSE06": 34, "DD-r²SCAN": 38, "HISS": 46}, "Huang_Rhys_factor": {"HSE06": 17.0, "DD-r²SCAN": 18.0, "HISS": 15.0}}], "electron_capture": {"reaction": "F_O–Sc_Hf(0) + e⁻ → F_O–Sc_Hf(-1)", "centre": "neutral", "energy_released_eV": {"HSE06": 0.15, "DD-r²SCAN": 0.47, "HISS": 0.35}, "barrier_rests_on_an_extended_curve_in": "HSE06 and DD-r²SCAN", "barrier_on_the_curves_eV": {"DD-r²SCAN": 0.04, "HISS": 0.09}, "Marcus's_barrier_eV": {"HSE06": 0.15, "DD-r²SCAN": 0.06, "HISS": 0.09}, "absorbed_light_that_frees_the_carrier_eV": {"HSE06": 1.15, "DD-r²SCAN": 1.5, "HISS": 1.4}, "direct_multiphonon_cross_section_at_300_K_cm²": {"HSE06": 4.2e-16, "DD-r²SCAN": 8.5e-15, "HISS": 1.5e-15}, "its_range_among_the_hybrids_in_decades": 1.3, "in_HSE06": {"coupling_eV_per_u½Å": 0.062, "coupling_taken_at": "F_O–Sc_Hf(-1)", "Sommerfeld_factor_at_300_K": 1.0, "coefficient_at_300_K_cm³_per_s": 3.6e-09, "cross_section_cm²": {"150 K": 1.2e-16, "450 K": 8.8e-16}, "its_activation_energy_near_300_K_eV": 0.05}}, "hole_capture": {"reaction": "F_O–Sc_Hf(-1) + h⁺ → F_O–Sc_Hf(0)", "centre": "attractive", "energy_released_eV": {"HSE06": 5.46, "DD-r²SCAN": 5.86, "HISS": 6.15}, "barrier_on_the_curves_eV": {"HSE06": "over 2.5", "DD-r²SCAN": "over 2.5", "HISS": "over 2.5"}, "Marcus's_barrier_eV": {"HSE06": "over 2.5", "DD-r²SCAN": "over 2.5", "HISS": "over 2.5"}, "emitted_light_eV": {"HSE06": 4.47, "DD-r²SCAN": 4.83, "HISS": 5.1}, "its_width_at_0_K_eV": {"HSE06": 0.55, "DD-r²SCAN": 0.57, "HISS": 0.59}, "doubts_on_the_cross_section": "In HSE06 the capture releases over three times its relaxation energy, where one vibration gives far too little, and other routes usually take over. An attractive centre often captures much faster through its hydrogen-like states.", "direct_multiphonon_cross_section_at_300_K_cm²": {"HSE06": "under 1e-24", "DD-r²SCAN": "under 1e-24", "HISS": "under 1e-24"}, "in_HSE06": {"coupling_eV_per_u½Å": 0.012, "coupling_taken_at": "F_O–Sc_Hf(-1)", "Sommerfeld_factor_at_300_K": 9.0}}, "agreement_between_methods": {"the_level_lies": {"in the gap's upper half": "HSE06, DD-r²SCAN and HISS"}, "the_lower_barrier_on_the_curves_is": {"the electron's": "HSE06, DD-r²SCAN and HISS"}, "the_electron's_capture_is": {"not inverted": "HSE06, DD-r²SCAN and HISS"}, "the_hole's_capture_is": {"inverted": "HSE06, DD-r²SCAN and HISS"}, "range_of_λ_among_the_hybrids_as_percent_of_its_mean": 8}, "atoms_in_HSE06": {"orbital_that_takes_the_carrier": "By Löwdin's projections at x = 0.5 and one k-point, which can make like atoms differ, it has 44% on Zr1 (mostly d), 7% on Hf2 (mostly d), 6% on Zr2 (mostly d) and 5% on Zr3 (mostly d), and 15% on the half of the atoms that is furthest from the defect.", "bonds_and_near_distances_that_change_most_Å_from_0_to_-1": ["Zr4–O12 2.295 → 2.139", "O12–Zr1 2.086 → 2.174", "Zr1–O10 2.099 → 2.175", "O13–Hf2 2.248 → 2.320", "Hf2–O9 2.152 → 2.089", "Zr1–O11 2.017 → 2.074"], "columns": "atom | place at x = 0, in Å from the defect's middle | move to x = 1, in Å | moments at x = 0 and 1, in μB | Bader charges likewise", "nearest_atoms": ["F1 | -0.48 0.88 -0.39 | -0.03 -0.03 0.01 | 0.00 0.01 | -0.83 -0.83", "Sc1 | 0.48 -0.88 0.39 | 0.00 0.01 0.00 | 0.00 0.00 | 2.19 2.19", "O1 | -0.99 -1.80 1.60 | 0.00 0.01 0.00 | 0.00 0.00 | -1.38 -1.38", "O2 | 1.67 -2.15 1.61 | 0.00 0.00 -0.01 | 0.00 0.00 | -1.38 -1.38", "O3 | 1.49 -2.19 -0.95 | -0.01 0.00 0.00 | 0.00 0.00 | -1.39 -1.39", "O4 | 0.94 0.23 2.16 | 0.00 0.00 0.01 | 0.00 0.00 | -1.36 -1.36", "O5 | 2.11 0.25 -0.43 | 0.00 0.00 0.00 | 0.00 0.00 | -1.37 -1.37", "Hf1 | -2.32 1.97 0.36 | 0.01 0.00 0.00 | 0.00 0.00 | 2.79 2.78", "Zr1 | 0.10 1.97 -2.31 | -0.03 0.01 -0.04 | 0.00 0.49 | 2.74 2.39", "O6 | -1.19 -1.78 -0.96 | -0.01 -0.01 0.00 | 0.00 0.00 | -1.38 -1.38", "O7 | -1.21 3.20 -0.95 | 0.00 0.02 0.03 | 0.00 0.01 | -1.39 -1.39", "O8 | -3.09 0.26 -0.41 | -0.01 0.00 0.00 | 0.00 0.00 | -1.38 -1.38", "O9 | -1.68 0.93 -2.92 | -0.03 -0.01 -0.01 | 0.00 0.02 | -1.37 -1.38", "O10 | 1.41 2.91 -0.96 | 0.05 0.02 0.00 | 0.00 0.01 | -1.39 -1.40", "O11 | 0.92 0.25 -2.96 | 0.02 -0.04 -0.02 | 0.00 0.01 | -1.36 -1.38", "Zr2 | -2.55 -0.77 -2.22 | -0.01 -0.01 0.00 | 0.00 0.03 | 2.74 2.72", "Zr3 | 2.68 -0.76 -2.19 | -0.02 0.01 -0.01 | 0.00 0.02 | 2.75 2.73", "O12 | -0.96 3.30 -3.51 | -0.10 0.15 0.04 | 0.00 0.04 | -1.38 -1.42", "O13 | -3.82 2.92 -6.00 | 0.01 0.01 -0.01 | 0.00 0.00 | -1.39 -1.39", "Zr4 | -2.56 4.29 -2.20 | -0.01 0.00 -0.01 | 0.00 0.03 | 2.74 2.73", "Hf2 | -2.23 1.93 -4.75 | 0.06 -0.01 0.04 | 0.00 0.10 | 2.78 2.72", "O14 | -0.49 0.92 -5.47 | -0.05 -0.10 -0.13 | 0.00 0.03 | -1.38 -1.39", "O15 | -1.71 5.97 -2.95 | -0.03 0.06 0.04 | 0.00 0.00 | -1.37 -1.37"]}, "curves_in_HSE06": {"columns": "x | Q in u½Å | the cell's energy in eV above its own minimum, of F_O–Sc_Hf(0) | of F_O–Sc_Hf(-1). Brackets mark a point that the curve leaves out, as one charge's electrons are changing their state there or before it, and a dash one that wasn't obtained.", "points": ["-1.88 | -3.70 | 2.608 | (2.684)", "-1.39 | -2.74 | 1.405 | (1.513)", "-0.92 | -1.80 | 0.603 | (0.737)", "-0.45 | -0.87 | 0.141 | (0.294)", "0.00 | 0.00 | 0.000 | (0.159)", "0.25 | 0.49 | 0.044 | (0.167)", "0.50 | 0.98 | 0.176 | 0.106", "0.75 | 1.47 | 0.397 | 0.031", "1.00 | 1.97 | 0.705 | 0.000", "1.54 | 3.04 | 1.687 | 0.179", "1.98 | 3.90 | 2.793 | 0.618", "2.45 | 4.82 | 4.296 | 1.413", "2.94 | 5.77 | 6.197 | 2.612"]}, "host_crystal": {"primitive_cell_Å": ["0.0000 5.0511 0.0000", "-0.0077 0.0000 5.0781", "5.2654 0.0000 -0.0080"], "supercell_matrix": [[-2, 1, -1], [1, -2, -1], [-1, -2, 1]], "nearest_image_Å": 12.5, "means_over_directions_in_r²SCAN": {"optical_permittivity": 4.88, "static_permittivity": 23.6, "mean_longitudinal_optical_phonon_meV": 83}, "masses_of_one_band_and_valley_in_HSE06": {"electron": {"density_of_states": 1.8, "harmonic_mean": 1.8}, "hole": {"density_of_states": 2.5, "harmonic_mean": 1.7}}}, "notes_on_the_results": {"notes_with_values_in_HSE06_unless_they_name_another_method": ["F_O–Sc_Hf(-1) is never the lowest charge (a negative U), by at least 0.00 eV: 0 and -2 are equal at 5.46 eV from the valence band's edge.", "In r²SCAN a carrier spread over the cell on relaxing, so there are no values.", "With no defect, this host traps electrons in HSE06, and this level is little deeper than that, if at all. "]}, "run_times": ["HSE06 relaxation and search for lower electronic states in our DFT code, 3 runs (144 atoms): 28 to 47 s each on one H100.", "HSE06 in our DFT code: both charges' relaxations, the points of both curves, and the searches for lower electronic states (144 atoms): 231 s on one H100.", "HSE06 relaxation of the perfect supercell, and band edges in the primitive cell, in our DFT code (144 atoms): 24 s on one H200.", "HSE06 electron–phonon couplings with the band edges in our DFT code (144 atoms): 112 s on one H100.", "DD-r²SCAN in our DFT code: both charges' relaxations, the points of both curves, and the searches for lower electronic states (144 atoms): 285 s on one H100.", "DD-r²SCAN relaxation of the perfect supercell, and band edges in the primitive cell, in our DFT code (144 atoms): 31 s on one H200.", "HISS in our DFT code: both charges' relaxations, the points of both curves, and the searches for lower electronic states (144 atoms): 306 s on one H100.", "HISS relaxation of the perfect supercell, and band edges in the primitive cell, in our DFT code (144 atoms): 34 s on one H200.", "r²SCAN in our DFT code: both charges' relaxations, the points of both curves, and the searches for lower electronic states (144 atoms): 828 s on 32 vCPUs (Intel Xeon 6975P-C).", "r²SCAN relaxation of the perfect supercell, and band edges in the primitive cell, in our DFT code (144 atoms): 30 s on 32 vCPUs (AMD EPYC)."]}